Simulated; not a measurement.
{"formula": "NiPt2O6", "space_group": "P-31m", "property": "Raman spectrum", "method": {"name": "harmonic modes at Γ, from force constants by displacements in r²SCAN+U", "program": "The DFT code, with our own scripts for the modes and their symmetries", "known_error": "In our tests on 8 metals, half of 23 measured Raman lines were met within 2.1%, but three were 13 to 15% off."}, "notes": ["Only a few kinds of bond are examined in naming a mode's motion, so it may also stretch others.", "The lines' areas aren't calculated.", "Scattering by magnons is left out.", "The k-points can move a metal's low modes far: in our tests a denser mesh raised one by half in one metal, and made a large imaginary one real in another.", "The values leave out spin–orbit coupling.", "The remaining notes are on the crystal's structure and ground state.", "r²SCAN+U can choose the wrong magnetic order, or give one to a crystal that really has none."], "caution": "Some of these results are doubtful; see the notes after them.", "values": {"lines_allowed_by_symmetry": 6, "strongest_line_cm-1": null, "strongest_line_percent_of_area": null, "strongest_line_efficiency_1e-9_per_cm_per_sr": null, "total_efficiency_1e-9_per_cm_per_sr": null, "lines": [{"frequency_cm-1": 238, "symmetry": "Eg", "kinetic_energy_and_motion": "Pt 90%"}, {"frequency_cm-1": 313, "symmetry": "Eg", "kinetic_energy_and_motion": "O 96%"}, {"frequency_cm-1": 403, "symmetry": "A1g", "kinetic_energy_and_motion": "O 100%"}, {"frequency_cm-1": 551, "symmetry": "Eg", "kinetic_energy_and_motion": "O 96%; stretches Pt–O"}, {"frequency_cm-1": 593, "symmetry": "Eg", "kinetic_energy_and_motion": "O 99%; stretches Pt–O"}, {"frequency_cm-1": 654, "symmetry": "A1g", "kinetic_energy_and_motion": "O 100%; stretches Pt–O and Ni–O"}], "optical_modes_by_where_symmetry_allows_them": {"Raman": "2A1g + 4Eg", "infrared": "3A2u + 4Eu", "neither Raman nor infrared": "A1u + 2A2g"}}, "structure": {"cell": {"a": 5.139, "c": 4.208}, "sites": [["Ni", "1a", 0, 0, 0], ["Pt", "2d", "1/3", "2/3", 0.5], ["O", "6k", 0.346, 0, 0.2518]], "relaxed_in": "r²SCAN+U (U = 2.4 eV on Ni)", "starting_structure": "a calculated one from the Alexandria database"}, "ground_state": {"method": "r²SCAN+U", "program": "dft", "energy_above_hull_meV_per_atom": 77, "magnetic_order": "ferromagnetic"}, "notes_on_the_results": {"notes": ["In r²SCAN+U the crystal has no gap, so any laser would be in resonance.", "A separate calculation of its harmonic spectrum, by frozen waves, found no imaginary mode at its own wavevectors.", "The remaining notes are on the crystal's structure and ground state.", "The Ni ions lie on a symmetry axis and, by a rough count from the net moment, may have their d level partly filled. Uniform strains that split it led to no clearly lower state, but no run started from a Jahn–Teller distortion that alternates from ion to ion. So r²SCAN+U could have missed a gap that needs such a distortion, or an order of the orbitals or charges.", "The crystal comes out as a metal with its U, which suits insulators: a U favours moments, and an order of charges or orbitals that would open a gap can be missed.", "Spin–orbit coupling takes the ground state's density of states at the Fermi level from 0.32 to 0.40 per eV per atom."]}, "run_times": {"this_property": ["r²SCAN+U finite-difference Γ-point phonons with their ground state (9 atoms, 1,200 k-points, spin-polarised): 13 min on 16 vCPUs (Intel Xeon)."]}}